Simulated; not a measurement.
{"formula": "GaPoBr", "space_group": "Pnnm", "property": "refractive index and optical absorption", "method": {"name": "r²SCAN with spin–orbit coupling, by independent particles, with the shift that would give HSE06's gap without the coupling, and without excitons, local fields or phonons", "program": "dft", "known_error": "In our tests it missed 15 measured gaps of compounds of Tl, Pb or Bi by 0.4 eV on average, mostly too low, and eight refractive indices were 4% too high."}, "notes": ["Each transition is smeared by 0.1 eV, which limits how well an onset is placed.", "Local fields would lower the index and the absorption most for light polarised perpendicular to its layers. In our tests on four layered semiconductors, that index less the one within the layers was 0.2 to 0.6 too high, so a large birefringence may be half the real one, and a small one many times too small or of the wrong sign.", "The remaining notes are on the crystal's structure and ground state.", "Nearly all the compounds of Po from which the hull is built are copies of like elements' compounds, so a missing competing phase is likelier than usual.", "Without spin–orbit coupling, the gap in r²SCAN+rVV10 of a compound of Pb, Bi or Po can be far wider than the real one, as it is in PbTe and Bi₂Te₃.", "With spin–orbit coupling a gap in r²SCAN+rVV10 is usually too narrow, so it needn't be nearer the real one than the gap without."], "caution": "Some of these results are doubtful; see the notes after them.", "structure": {"cell": {"a": 6.07, "b": 15.006, "c": 4.212}, "sites": [["Ga", "4g", 0.0115, 0.1914, 0], ["Po", "4g", 0.2388, 0.3475, 0], ["Br", "4g", 0.2664, 0.0721, 0]], "relaxed_in": "r²SCAN+rVV10", "starting_structure": "a guess, made by putting other elements into another crystal's structure, with its cell estimated from like compounds, by learned potentials and a fit to DFT's volumes"}, "values": {"refractive_index_at_long_wavelengths": 2.8, "electronic_permittivity": 7.84, "refractive_index_at_589_nm": 3.38, "refractive_index_at_589_nm_by_polarisation": {"along a": 3.41, "along b": 2.83, "along c": 3.86}, "birefringence_at_long_wavelengths": 0.492, "birefringence_at_589_nm": 1.03, "abbe_number": null, "onset_of_direct_absorption_at_1_per_μm_eV": 1.49, "onset_above_band_gap_eV": 0.04, "onset_of_direct_absorption_at_10_per_μm_eV": 2.11, "direct_absorption_at_589_nm_per_μm": 9.8, "efficiency_of_an_ideal_solar_cell_0.5_μm_thick_by_direct_absorption_percent": 30.9}, "ground_state": {"method": "r²SCAN+rVV10", "program": "dft", "energy_above_hull_meV_per_atom": 0, "magnetic_order": "none"}, "notes_on_the_results": {"notes": ["Every transition is moved up by 0.33 eV, which without the coupling would make the least direct gap 2.05 eV, as in HSE06. The coupling narrows r²SCAN's least direct gap by 0.59 eV, to 1.13 eV, which the shift makes 1.46 eV. It narrows r²SCAN's band gap by 0.59 eV, and the same change turns the 2.05 eV in HSE06 into 1.46 eV.", "Some polarisation reaches 1 per μm at 1.46 eV, and at 1.75 eV all of them do, a spread of 0.29 eV. By axis, it is first reached at 1.75 eV along a, 1.74 eV along b and 1.46 eV along c.", "Up to 8 eV, the mean ε₂, smoothed by 0.1 eV, has peaks of 9.2 at 2.9 eV and 8.5 at 4.9 eV.", "Light of 589 nm lies above the direct gap, so the index there is the real part of a complex one, which we haven't tested and which can change fast with the wavelength. The mean index rises by 0.2728 from 656 to 486 nm, for an Abbe number of 8.7, which doesn't count, since the crystal absorbs at or near those wavelengths.", "Sunlight (AM1.5G) offers 30.5 mA/cm² above the band gap of 1.46 eV, of which a film 500 nm thick on a mirror, with no reflection at its front, absorbs 29.0. With only the radiative loss of a perfect absorber with that gap, a film's efficiency would be 30.9%.", "Without the coupling, by the same functional and shift, absorption would reach 1 per μm at 2.13 eV, which is 0.08 eV above its band gap of 2.05 eV; the spread between polarisations would be 0.39 eV; at 589 nm the absorption would be 1.2 per μm and the index 3.11; a film's efficiency would be 19.7%."]}, "run_times": {"this_property": ["r²SCAN single point, 2 runs (12 atoms): 15 s (24 k-points) and 33 s (100 k-points) on 4 vCPUs (Intel Xeon).", "r²SCAN single point with band energies (12 atoms, 24 k-points, bands at 57 k-points): 11 s on 16 vCPUs (Intel Xeon).", "r²SCAN single point with band energies (12 atoms, 24 k-points, bands at 4 k-points): 19 s on 4 vCPUs (Intel Xeon).", "HSE06 single point with band energies (12 atoms, 24 k-points, bands at 4 k-points): 40 s on 16 vCPUs (Intel Xeon).", "r²SCAN+SOC single point with band energies (12 atoms, 24 k-points, with a search for the band edges over many further k-points): 15 min on 16 vCPUs (Intel Xeon).", "r²SCAN+SOC single point with independent-particle optics (12 atoms, 64 k-points, 1,728-point k-mesh for the optics, 134 empty bands): 78 min on 32 vCPUs (Intel Xeon).", "r²SCAN single point with independent-particle optics (12 atoms, 64 k-points, 1,728-point k-mesh for the optics, 67 empty bands): 7.5 min on 16 vCPUs (Intel Xeon).", "r²SCAN single point with independent-particle optics (12 atoms, 48 k-points, 67 empty bands, k·p interpolation between the k-points): 8.5 min on 4 vCPUs (Intel Xeon).", "Together these used 48 vCPU-hours."]}}